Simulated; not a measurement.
{"subject": "A step of wet etching: the Si–O bond of Si(OSiH₃)(OH)₂–OSiH₃, attacked in water by water, with 6 further water molecules", "context": "The cluster is a free molecule that stands for one site of SiO₂, with no lattice to hold it. The etchant is met in rinses and every aqueous bath. Clusters and etchants are crossed systematically, so this needn't be a workable etch, and one step's rate isn't a film's etch rate.", "cluster_smiles": "O[Si:1](O)(O[SiH3])[O:2][SiH3]", "etchant_smiles": "[OH2:3]", "numbered_atoms": "1 is the centre, 2 leaves it, and 3 or an atom like it attacks. Protons on N, O, S and halogens are free to move, so the names are of the starting forms.", "total_charge": 0, "method": {"search": "A learned potential (OrbMol-v2), with a correction for the solvent that we fitted to DFT, searched at random for the complexes, intermediates and saddles, with protons passing directly or by way of the other molecules. It kept only paths on which the named etchant breaks the named bond, though a water may bind the centre too, and which leave the cluster's other bonds whole. So an attack by another of the molecules, on another bond or on a capping group may be faster. Most of that search ran on a quicker network that we taught to copy the potential, which then refined the lowest. All structures are closed shells, so no path by way of radicals, or of the solid's own electrons and holes, was searched.", "structures_and_vibrations": "B3LYP-D4 in PySCF, in a C-PCM continuum of water with SMD's radii (but at least 2 Å for metals), then converged the lowest candidates, followed each saddle downhill to both its ends by relaxations in short steps, and gave the vibrations, by differences of its forces. Its basis is def2-SVP on H to F, and def2-TZVP on heavier atoms without the main groups' f functions, with diffuse functions on N, chalcogens and halogens. Every structure, vibration and energy here is from DFT or beyond. ", "energies": "Final energies are single points by PySCF, in the def2-TZVPD basis with density fitting, in SMD's continuum of water at 25 °C, with SMD18's radii for Br and I and at least 2 Å for each metal. Elements past Kr have def2's scalar-relativistic core potentials, and there is no other relativity, no spin–orbit coupling and no counterpoise correction. The second continuum is C-PCM, with 1.2 times the van der Waals radii (1.32 Å for H, and at least 2.4 Å for metals) and no surface tensions. The values in a vacuum are on the same structures. There most ions with two or more negative charges don't bind their last electrons, which only the basis holds in. CCSD(T) is a composite estimate of its basis limit in a vacuum, with ωB97M-V's solvation energy added: Hartree–Fock in quadruple zeta, MP2's correlation extrapolated from triple and quadruple zeta (both by PySCF), and Psi4's DLPNO-CCSD(T) less its local MP2 in triple zeta, with its normal cut-offs, but for a tight one on pairs and looser ones on triples. The bases are jun-cc-pV(n+d)Z for H, B to F and Al to Cl, cc-pwCVnZ for the d block, and aug-cc-pwCVnZ less its highest diffuse shell for the heavier p block, with core potentials from Cu on. The d block's outer cores and the heavier p block's d shells are correlated, and other cores are frozen. On 14 small reactions of ours, the local approximation was 0.014 eV (0.6% of their mean size) from canonical CCSD(T) on average, and at most 0.04 eV (3%), and bound every complex a little too weakly.", "charges_and_bond_orders": "Charges, Wiberg's bond orders (both in intrinsic atomic orbitals) and frontier levels are ωB97M-V's in SMD. Atoms are numbered by their lines in that point's own structure, and angles are in degrees.", "free_energies": "A free energy adds to each method's energy the zero-point and thermal terms of a rigid rotor and harmonic oscillator, with Grimme's free-rotor entropy for soft modes, at 1 mol/L. Each state is the lowest arrangement that was found for it, with no symmetry number or entropy of conformers, so values are for one bond. Changes of conformer and of hydrogen bonds, the moves of protons away from an intermediate's centre or within the reactants' and products' complexes, and a metal's uptake of water are all taken to be fast.", "barriers_and_rates": "The barrier is the largest rise in free energy along the path, from the separate reactants, their complex, or any intermediate that is reached before that rise's top. B3LYP-D4, with estimated thermal terms, judges which minima off the path are so reached. But where such a minimum seemed deep enough to raise the barrier, and its way in lay within about 30 kJ/mol of that top, ωB97M-V at 25 °C settles it for all methods. Every method's barrier is along the path that is lowest by ωB97M-V, which needn't be its own lowest. Rates are Eyring's, with no tunnelling or recrossing. The continuum is that of pure water at 25 °C at every temperature, which is a rough stand-in for a hot or concentrated bath, and its own entropy is counted in the energy. Bringing molecules together costs a gas's entropy here, so a barrier from the separate reactants probably grows too fast with temperature, by roughly 15 kJ/mol in 100 K, and these rates give no reliable activation energy."}, "known_errors": "These calculations missed their check against measurements, in every method. On 31 measured rates of molecules in water, ωB97M-V's barriers are 13 kJ/mol (17%) off on average, which is over a hundredfold in rate. It orders 49 of 53 clearly different pairs of molecules' rates rightly, but its differences are about as far off as the measured ones are large. Against 19 etch rates of Si, Ge and their compounds, each taken as one site's barrier, it's 27 kJ/mol (30%) off, and orders only 16 of 21 clear pairs rightly, so it doesn't predict selectivities. Its 22 activation energies are 30 kJ/mol (51%) too low on average. No molecule tested an oxidation, fluoride's attack on Si, or any bond of Si or Ge but Si–O, and nothing tested HfO₂, ZrO₂, a low-k film or any III–V compound but AlN. For Si–O bonds, ωB97M-V's barriers are 13 kJ/mol (19%) too high on average for four methylsiloxanes with H₃O⁺ and OH⁻, but 30 (30%) too low against six etch rates of silica. In our own tests, three new searches in place of the one, with an earlier and less thorough way of following them up, moved 102 barriers by 4 kJ/mol (6%) on average, 13 of them by over 10, and by at most 26. Converging and vibrating the structures again in a triple-zeta basis on every atom moved 21 smaller cases' barriers by 1.2 kJ/mol (1.4%) on average, and by at most 4. The forces leave out the grid's response. Adding it, on a finer grid, moved 34 structures' free energies by 0.3 kJ/mol on average (0.4% of a typical barrier), and by at most 3.", "separate_reactants": {"about": "The zero of every level is the cluster alone at 1 mol/L, and the etchant together with its waters at 7.9 mol/L, which is pure water's 55.3 shared among such clusters, each in the continuum.", "cluster": {"centre": "Si2", "centre's_charge": 1.96, "centre's_neighbours": [{"atoms": "Si2–O6", "group": "O(Si), which leaves", "length_ang": 1.619, "bond_order": 0.73, "charge": -1.02, "hydrogen_bonds_accepted": 0}, {"atoms": "Si2–O1", "group": "OH", "length_ang": 1.633, "bond_order": 0.76, "charge": -0.91, "hydrogen_bonds_accepted": 0, "angle_from_the_leaving_atom": 105}, {"atoms": "Si2–O3", "group": "OH", "length_ang": 1.636, "bond_order": 0.75, "charge": -0.91, "hydrogen_bonds_accepted": 0, "angle_from_the_leaving_atom": 112}, {"atoms": "Si2–O4", "group": "O(Si)", "length_ang": 1.619, "bond_order": 0.72, "charge": -1.02, "hydrogen_bonds_accepted": 0, "angle_from_the_leaving_atom": 111}], "highest_filled_eV": -11.099, "lowest_empty_eV": 0.637, "imaginary_modes_counted_as_real_per_cm": ["16i"]}, "etchant_with_its_waters": {"molecules": "7 H₂O", "highest_filled_eV": -11.264}}, "mechanism": "associative: the centre takes a new group, and the bond breaks afterwards", "lowest_path_found": [{"point": "the reactants' complex", "molecules": "Si₃H₈O₄ + 7 H₂O", "free_energy_at_25_C_kJ_per_mol": {"ωB97M-V": 11.5, "PBE0-D3(BJ)": 3.1, "r²SCAN-D4": 2.7, "LC-ωPBE-D3(BJ)": 11.9, "ωB97M-V in C-PCM": 11.9}, "energy_without_thermal_terms_by_ωB97M-V_kJ_per_mol": -55.3, "centre": "Si2", "centre's_charge": 1.94, "centre's_neighbours": [{"atoms": "Si2–O6", "group": "O(Si), which leaves", "length_ang": 1.624, "bond_order": 0.72, "charge": -1.02, "hydrogen_bonds_accepted": 0}, {"atoms": "Si2–O1", "group": "OH", "length_ang": 1.629, "bond_order": 0.76, "charge": -0.91, "hydrogen_bonds_accepted": 1, "angle_from_the_leaving_atom": 105}, {"atoms": "Si2–O3", "group": "OH", "length_ang": 1.632, "bond_order": 0.75, "charge": -0.91, "hydrogen_bonds_accepted": 1, "angle_from_the_leaving_atom": 111}, {"atoms": "Si2–O4", "group": "O(Si)", "length_ang": 1.623, "bond_order": 0.72, "charge": -1.02, "hydrogen_bonds_accepted": 0, "angle_from_the_leaving_atom": 110}], "imaginary_modes_counted_as_real_per_cm": ["5i"]}, {"point": "saddle 1", "what": "Between the two ends of its descents, Si2–O13 forms and H34 moves from O13 to O9.", "unstable_mode_per_cm": "520i", "that_mode_mostly_changes": ["O13–H34", "O9–H34"], "free_energy_at_25_C_kJ_per_mol": {"ωB97M-V": 73.4, "PBE0-D3(BJ)": 67.1, "r²SCAN-D4": 58.4, "LC-ωPBE-D3(BJ)": 70.2, "ωB97M-V in C-PCM": 81.6}, "energy_without_thermal_terms_by_ωB97M-V_kJ_per_mol": 3.4, "note": "By ωB97M-V, with the thermal terms, it lies under a neighbouring minimum, and so is no barrier from that side.", "centre": "Si2", "centre's_charge": 1.86, "centre's_neighbours": [{"atoms": "Si2–O6", "group": "O(Si), which leaves", "length_ang": 1.741, "bond_order": 0.58, "charge": -1.04, "hydrogen_bonds_accepted": 0}, {"atoms": "Si2–O1", "group": "OH", "length_ang": 1.679, "bond_order": 0.68, "charge": -0.87, "hydrogen_bonds_accepted": 1, "angle_from_the_leaving_atom": 93}, {"atoms": "Si2–O3", "group": "OH", "length_ang": 1.686, "bond_order": 0.68, "charge": -0.89, "hydrogen_bonds_accepted": 1, "angle_from_the_leaving_atom": 92}, {"atoms": "Si2–O4", "group": "O(Si)", "length_ang": 1.663, "bond_order": 0.66, "charge": -1.01, "hydrogen_bonds_accepted": 0, "angle_from_the_leaving_atom": 93}, {"atoms": "Si2–O13", "group": "OH", "length_ang": 1.871, "bond_order": 0.43, "charge": -0.76, "hydrogen_bonds_accepted": 2, "angle_from_the_leaving_atom": 177}], "other_changing_bonds": [{"atoms": "O9–H34", "length_ang": 1.174, "bond_order": 0.46}, {"atoms": "O13–H34", "length_ang": 1.25, "bond_order": 0.38}]}, {"point": "intermediate 1", "what": "an adduct", "molecules": "Si₃H₉O₅⁻ + H₃O⁺ + 5 H₂O", "free_energy_at_25_C_kJ_per_mol": {"ωB97M-V": 75.9, "PBE0-D3(BJ)": 66.6, "r²SCAN-D4": 58.7, "LC-ωPBE-D3(BJ)": 72.1, "ωB97M-V in C-PCM": 78.2}, "energy_without_thermal_terms_by_ωB97M-V_kJ_per_mol": -2.9, "centre": "Si2", "centre's_charge": 1.85, "centre's_neighbours": [{"atoms": "Si2–O6", "group": "O(Si), which leaves", "length_ang": 1.802, "bond_order": 0.51, "charge": -1.01, "hydrogen_bonds_accepted": 1}, {"atoms": "Si2–O1", "group": "OH", "length_ang": 1.695, "bond_order": 0.66, "charge": -0.87, "hydrogen_bonds_accepted": 1, "angle_from_the_leaving_atom": 89}, {"atoms": "Si2–O3", "group": "OH", "length_ang": 1.698, "bond_order": 0.67, "charge": -0.88, "hydrogen_bonds_accepted": 1, "angle_from_the_leaving_atom": 89}, {"atoms": "Si2–O4", "group": "O(Si)", "length_ang": 1.675, "bond_order": 0.65, "charge": -1.01, "hydrogen_bonds_accepted": 0, "angle_from_the_leaving_atom": 91}, {"atoms": "Si2–O11", "group": "OH", "length_ang": 1.759, "bond_order": 0.56, "charge": -0.88, "hydrogen_bonds_accepted": 1, "angle_from_the_leaving_atom": 174}]}, {"point": "saddle 2", "what": "Between the two ends of its descents, H34 moves from O13 to O6.", "unstable_mode_per_cm": "517i", "that_mode_mostly_changes": ["O13–H34", "O6–H34"], "free_energy_at_25_C_kJ_per_mol": {"ωB97M-V": 76.8, "PBE0-D3(BJ)": 73.4, "r²SCAN-D4": 64.1, "LC-ωPBE-D3(BJ)": 74.3, "ωB97M-V in C-PCM": 80.3}, "energy_without_thermal_terms_by_ωB97M-V_kJ_per_mol": 7.5, "centre": "Si2", "centre's_charge": 1.87, "centre's_neighbours": [{"atoms": "Si2–O6", "group": "OH(Si), which leaves", "length_ang": 1.891, "bond_order": 0.41, "charge": -0.9, "hydrogen_bonds_accepted": 0}, {"atoms": "Si2–O1", "group": "OH", "length_ang": 1.677, "bond_order": 0.69, "charge": -0.87, "hydrogen_bonds_accepted": 1, "angle_from_the_leaving_atom": 85}, {"atoms": "Si2–O3", "group": "OH", "length_ang": 1.68, "bond_order": 0.69, "charge": -0.88, "hydrogen_bonds_accepted": 1, "angle_from_the_leaving_atom": 88}, {"atoms": "Si2–O4", "group": "O(Si)", "length_ang": 1.662, "bond_order": 0.66, "charge": -1.01, "hydrogen_bonds_accepted": 0, "angle_from_the_leaving_atom": 86}, {"atoms": "Si2–O11", "group": "OH", "length_ang": 1.739, "bond_order": 0.59, "charge": -0.89, "hydrogen_bonds_accepted": 1, "angle_from_the_leaving_atom": 176}], "other_changing_bonds": [{"atoms": "O6–H34", "length_ang": 1.176, "bond_order": 0.45}, {"atoms": "O13–H34", "length_ang": 1.245, "bond_order": 0.39}]}, {"point": "intermediate 2", "what": "an adduct", "molecules": "Si₃H₁₀O₅ + 6 H₂O", "free_energy_at_25_C_kJ_per_mol": {"ωB97M-V": 70.9, "PBE0-D3(BJ)": 69.6, "r²SCAN-D4": 65.0, "LC-ωPBE-D3(BJ)": 68.1, "ωB97M-V in C-PCM": 73.4}, "energy_without_thermal_terms_by_ωB97M-V_kJ_per_mol": 3.6, "centre": "Si2", "centre's_charge": 1.88, "centre's_neighbours": [{"atoms": "Si2–O6", "group": "OH(Si), which leaves", "length_ang": 1.959, "bond_order": 0.36, "charge": -0.85, "hydrogen_bonds_accepted": 0}, {"atoms": "Si2–O1", "group": "OH", "length_ang": 1.671, "bond_order": 0.7, "charge": -0.88, "hydrogen_bonds_accepted": 1, "angle_from_the_leaving_atom": 87}, {"atoms": "Si2–O3", "group": "OH", "length_ang": 1.67, "bond_order": 0.69, "charge": -0.87, "hydrogen_bonds_accepted": 1, "angle_from_the_leaving_atom": 84}, {"atoms": "Si2–O4", "group": "O(Si)", "length_ang": 1.657, "bond_order": 0.67, "charge": -1.01, "hydrogen_bonds_accepted": 0, "angle_from_the_leaving_atom": 84}, {"atoms": "Si2–O11", "group": "OH", "length_ang": 1.722, "bond_order": 0.61, "charge": -0.89, "hydrogen_bonds_accepted": 1, "angle_from_the_leaving_atom": 177}]}, {"point": "saddle 3", "what": "Between the two ends of its descents, Si2–O6 breaks.", "unstable_mode_per_cm": "122i", "that_mode_mostly_changes": ["Si2–O6"], "free_energy_at_25_C_kJ_per_mol": {"ωB97M-V": 69.1, "PBE0-D3(BJ)": 69.9, "r²SCAN-D4": 66.5, "LC-ωPBE-D3(BJ)": 68.6, "ωB97M-V in C-PCM": 71.7}, "energy_without_thermal_terms_by_ωB97M-V_kJ_per_mol": 5.3, "note": "By ωB97M-V, with the thermal terms, it lies under a neighbouring minimum, and so is no barrier from that side.", "centre": "Si2", "centre's_charge": 1.9, "centre's_neighbours": [{"atoms": "Si2–O6", "group": "OH(Si), which leaves", "length_ang": 2.212, "bond_order": 0.23, "charge": -0.87, "hydrogen_bonds_accepted": 0}, {"atoms": "Si2–O1", "group": "OH", "length_ang": 1.654, "bond_order": 0.73, "charge": -0.88, "hydrogen_bonds_accepted": 1, "angle_from_the_leaving_atom": 82}, {"atoms": "Si2–O3", "group": "OH", "length_ang": 1.657, "bond_order": 0.71, "charge": -0.87, "hydrogen_bonds_accepted": 1, "angle_from_the_leaving_atom": 80}, {"atoms": "Si2–O4", "group": "O(Si)", "length_ang": 1.638, "bond_order": 0.69, "charge": -1.01, "hydrogen_bonds_accepted": 0, "angle_from_the_leaving_atom": 80}, {"atoms": "Si2–O11", "group": "OH", "length_ang": 1.691, "bond_order": 0.65, "charge": -0.89, "hydrogen_bonds_accepted": 1, "angle_from_the_leaving_atom": 177}]}, {"point": "the products' complex", "molecules": "Si₂H₆O₄ + SiH₄O + 6 H₂O", "free_energy_at_25_C_kJ_per_mol": {"ωB97M-V": 25.9, "PBE0-D3(BJ)": 17.1, "r²SCAN-D4": 16.2, "LC-ωPBE-D3(BJ)": 25.2, "ωB97M-V in C-PCM": 28.5}, "energy_without_thermal_terms_by_ωB97M-V_kJ_per_mol": -42.4, "centre": "Si2", "centre's_charge": 1.94, "centre's_neighbours": [{"atoms": "Si2–O6", "group": "OH(Si), which leaves", "length_ang": 3.592, "bond_order": 0, "charge": -0.9, "hydrogen_bonds_accepted": 1}, {"atoms": "Si2–O1", "group": "OH", "length_ang": 1.633, "bond_order": 0.75, "charge": -0.9, "hydrogen_bonds_accepted": 1}, {"atoms": "Si2–O3", "group": "OH", "length_ang": 1.625, "bond_order": 0.76, "charge": -0.91, "hydrogen_bonds_accepted": 1}, {"atoms": "Si2–O4", "group": "O(Si)", "length_ang": 1.621, "bond_order": 0.73, "charge": -1.01, "hydrogen_bonds_accepted": 0}, {"atoms": "Si2–O11", "group": "OH", "length_ang": 1.645, "bond_order": 0.73, "charge": -0.89, "hydrogen_bonds_accepted": 1}]}], "barrier": {"at_25_C_kJ_per_mol": {"ωB97M-V": 76.8, "PBE0-D3(BJ)": 73.4, "r²SCAN-D4": 66.5, "LC-ωPBE-D3(BJ)": 74.3, "ωB97M-V in C-PCM": 81.6}, "range_over_the_methods_kJ_per_mol": 15.1, "that_range_as_percent_of_ωB97M-V's_barrier": 20, "by_ωB97M-V_it_runs": "from the separate reactants to saddle 2", "its_parts_by_ωB97M-V_kJ_per_mol": {"energy_in_a_vacuum": -9.9, "the_continuum": 17.5, "zero_point_energy": 8.5, "thermal_enthalpy": -7.3, "minus_T_times_entropy": 68.1}, "the_same_rise_by_the_structures'_B3LYP-D4_kJ_per_mol": 80.1}, "rates": [{"celsius": 25, "barrier_by_ωB97M-V_kJ_per_mol": 76.8, "log10_of_the_rate_per_second_in_pure_water": {"ωB97M-V": -0.7, "PBE0-D3(BJ)": -0.1, "r²SCAN-D4": 1.1, "LC-ωPBE-D3(BJ)": -0.2, "ωB97M-V in C-PCM": -1.5}}, {"celsius": 80, "barrier_by_ωB97M-V_kJ_per_mol": 89.0, "log10_of_the_rate_per_second_in_pure_water": {"ωB97M-V": -0.3, "PBE0-D3(BJ)": 0.2, "r²SCAN-D4": 1.4, "LC-ωPBE-D3(BJ)": 0.1, "ωB97M-V in C-PCM": -1.0}}, {"celsius": 160, "barrier_by_ωB97M-V_kJ_per_mol": 107.1, "log10_of_the_rate_per_second_in_pure_water": {"ωB97M-V": 0.0, "PBE0-D3(BJ)": 0.5, "r²SCAN-D4": 1.6, "LC-ωPBE-D3(BJ)": 0.4, "ωB97M-V in C-PCM": -0.5}}], "another_path": {"mechanism": "associative: the centre takes a new group, and the bond breaks afterwards", "points": ["the reactants' complex", "saddle 1", "intermediate 1", {"point": "saddle 4", "what": "Between the two ends of its descents, Si2–O6 breaks and H34 moves from O13 to O6.", "unstable_mode_per_cm": "581i", "that_mode_mostly_changes": ["O6–H34", "O13–H34"], "free_energy_at_25_C_kJ_per_mol": {"ωB97M-V": 78.4, "PBE0-D3(BJ)": 73.3, "r²SCAN-D4": 64.8, "LC-ωPBE-D3(BJ)": 76.0, "ωB97M-V in C-PCM": 81.6}, "energy_without_thermal_terms_by_ωB97M-V_kJ_per_mol": 10.4, "centre": "Si2", "centre's_charge": 1.86, "centre's_neighbours": [{"atoms": "Si2–O6", "group": "O(Si), which leaves", "length_ang": 1.931, "bond_order": 0.39, "charge": -0.92, "hydrogen_bonds_accepted": 1}, {"atoms": "Si2–O1", "group": "OH", "length_ang": 1.658, "bond_order": 0.74, "charge": -0.92, "hydrogen_bonds_accepted": 0, "angle_from_the_leaving_atom": 89}, {"atoms": "Si2–O3", "group": "OH", "length_ang": 1.685, "bond_order": 0.68, "charge": -0.89, "hydrogen_bonds_accepted": 1, "angle_from_the_leaving_atom": 87}, {"atoms": "Si2–O4", "group": "O(Si)", "length_ang": 1.667, "bond_order": 0.65, "charge": -1.01, "hydrogen_bonds_accepted": 0, "angle_from_the_leaving_atom": 85}, {"atoms": "Si2–O11", "group": "OH", "length_ang": 1.736, "bond_order": 0.58, "charge": -0.89, "hydrogen_bonds_accepted": 1, "angle_from_the_leaving_atom": 178}], "other_changing_bonds": [{"atoms": "O6–H34", "length_ang": 1.228, "bond_order": 0.4}, {"atoms": "O13–H34", "length_ang": 1.191, "bond_order": 0.44}]}, "the products' complex"], "barrier_at_25_C_kJ_per_mol": {"ωB97M-V": 78.4, "PBE0-D3(BJ)": 73.3, "r²SCAN-D4": 64.8, "LC-ωPBE-D3(BJ)": 76.0, "ωB97M-V in C-PCM": 81.6}}, "net_reaction": {"about": "That bond's reaction with the neutral reagent, between separate molecules in the continuum with no explicit water, each at 1 mol/L but for water, which is pure. Against eight measured equilibria, ωB97M-V's net reactions are 28 kJ/mol (109%) too favourable for the four in which HF replaces a borate's OH, and 6 (47%) off on average for the rest.", "smiles": "O + O[Si](O)(O[SiH3])O[SiH3] >> O[SiH3] + O[Si](O)(O)O[SiH3]", "free_energy_at_25_C_kJ_per_mol": {"ωB97M-V": 6.2, "PBE0-D3(BJ)": 7.0, "r²SCAN-D4": 5.2, "LC-ωPBE-D3(BJ)": 8.9, "CCSD(T)": 8.4, "ωB97M-V in C-PCM": 6.6}, "energy_without_thermal_terms_by_ωB97M-V_kJ_per_mol": 19.2}, "other_saddles_or_held_points": {"about": "These are the structures' own B3LYP-D4 energies, with no thermal terms, above the reactants' complex. None is on the paths above.", "list": [{"between": ["the reactants' complex", "an adduct"], "is_a_saddle": true, "energy_kJ_per_mol": 58.4, "changing_bonds_ang": ["Si–O 2.22"]}, {"between": ["intermediate 1", "an adduct"], "is_a_saddle": true, "energy_kJ_per_mol": 71.1, "changing_bonds_ang": ["O–H 1.16", "O–H 1.27"]}, {"between": ["intermediate 1", "an adduct"], "is_a_saddle": true, "energy_kJ_per_mol": 87.6, "changing_bonds_ang": ["O–H 1.23", "O–H 1.19"]}]}, "starts_in_the_search": 9908, "series": ["Si–OSiH₃, with OH or OSiH₃ on the centre, in which what changes is the number of OSiH₃ groups on the centre", "Si(OSiH₃)–OSiH₃, with OH or F on the centre, in which what changes is the number of F groups on the centre", "Si(OSiH₃)(OH)₂–OSiH₃ with each etchant"], "structures_ang": {"the separate cluster": ["O -2.441 0.734 0.450", "Si -0.810 0.674 0.385", "O -0.113 2.071 0.872", "O -0.294 0.429 -1.129", "Si 0.935 0.482 -2.228", "O -0.396 -0.566 1.340", "Si 0.429 -1.984 1.510", "H -2.897 1.464 0.005", "H -0.295 2.407 1.763", "H 0.892 1.777 -2.947", "H 2.237 0.339 -1.533", "H 0.745 -0.633 -3.183", "H 1.373 -1.848 2.644", "H 1.174 -2.278 0.263", "H -0.540 -3.069 1.789"], "the reactants' complex": ["O 1.541 -0.875 0.606", "Si 1.486 0.732 0.343", "O 0.391 1.166 -0.787", "O 1.079 1.518 1.703", "Si 0.366 2.793 2.461", "O 2.990 1.138 -0.115", "Si 4.000 2.269 -0.757", "O -2.588 -0.851 -1.937", "O -0.011 -0.366 -2.905", "O -0.616 -2.071 1.611", "O -1.493 -3.040 -0.757", "O -2.419 -0.110 2.305", "O 1.128 -2.589 -1.664", "O -2.337 1.152 -0.144", "H 0.758 -1.314 1.043", "H 0.293 0.616 -1.623", "H -0.323 3.655 1.472", "H -0.616 2.272 3.441", "H 1.407 3.575 3.168", "H 4.050 3.458 0.128", "H 3.519 2.672 -2.100", "H 5.347 1.666 -0.865", "H -2.610 -0.108 -1.272", "H -3.444 -0.840 -2.390", "H -0.962 -0.548 -2.732", "H 0.445 -1.188 -2.602", "H -0.457 -2.783 2.249", "H -0.987 -2.508 0.798", "H -2.058 -3.826 -0.803", "H -1.994 -2.309 -1.202", "H -2.046 0.421 3.025", "H -1.759 -0.826 2.144", "H 1.437 -2.055 -0.904", "H 0.243 -2.903 -1.378", "H -2.382 0.747 0.756", "H -1.377 1.262 -0.317"], "saddle 1": ["O -0.853 -0.151 0.565", "Si -0.650 0.816 -0.792", "O -0.528 0.121 -2.324", "O -0.325 2.440 -0.645", "Si 0.561 3.574 0.134", "O -2.362 1.078 -0.965", "Si -3.261 2.437 -0.863", "O -1.165 -3.650 0.002", "O 1.923 -1.861 -0.671", "O 0.010 -2.642 -2.299", "O 2.803 0.693 1.722", "O 1.079 -3.024 1.561", "O 1.171 0.442 -0.580", "O 0.634 -0.693 2.800", "H -1.788 -0.245 0.796", "H -1.362 0.198 -2.811", "H 1.961 3.588 -0.361", "H 0.575 3.316 1.596", "H -0.057 4.896 -0.125", "H -2.950 3.409 -1.945", "H -4.690 2.048 -0.995", "H -3.097 3.132 0.443", "H -0.425 -3.464 0.623", "H -1.904 -3.114 0.329", "H 1.300 -2.265 -1.354", "H 1.696 -2.322 0.190", "H -0.531 -3.005 -1.557", "H -0.273 -1.703 -2.386", "H 2.909 1.617 1.994", "H 2.252 0.726 0.909", "H 1.614 -3.664 2.055", "H 0.952 -2.231 2.154", "H 1.708 0.883 -1.257", "H 1.554 -0.748 -0.601", "H 1.462 -0.195 2.618", "H 0.058 -0.437 2.040"], "intermediate 1": ["O 0.769 1.449 0.169", "Si 0.411 0.039 1.039", "O -0.081 -1.457 0.404", "O 0.611 0.101 2.702", "Si -0.202 0.757 3.964", "O 2.125 -0.480 0.837", "Si 3.282 -0.711 1.971", "O -2.710 1.555 -0.954", "O -0.317 1.955 -2.253", "O -3.694 -0.643 -2.206", "O -1.265 0.570 1.060", "O 0.422 -0.335 -3.095", "O 2.631 -0.754 -1.803", "O -1.262 -1.871 -2.005", "H 1.721 1.533 0.012", "H 0.665 -2.067 0.302", "H 0.623 0.547 5.179", "H -1.520 0.103 4.167", "H -0.416 2.214 3.775", "H 4.521 -1.119 1.255", "H 3.589 0.524 2.739", "H 2.938 -1.791 2.932", "H -3.255 2.285 -0.625", "H -1.271 1.907 -2.011", "H 0.110 0.614 -2.817", "H 0.116 1.870 -1.364", "H -3.452 0.187 -1.723", "H -4.391 -1.054 -1.672", "H -2.171 1.232 -0.173", "H -1.864 -0.112 1.396", "H -0.291 -0.988 -2.698", "H 1.295 -0.514 -2.594", "H 2.976 -1.647 -1.958", "H 2.491 -0.689 -0.820", "H -0.964 -1.737 -1.070", "H -2.169 -1.475 -2.063"], "saddle 2": ["O -0.531 -0.807 0.448", "Si 0.146 0.676 0.841", "O 0.656 1.816 -0.283", "O 0.623 0.925 2.413", "Si -0.059 1.332 3.852", "O 1.811 -0.188 0.597", "Si 2.929 -0.476 1.803", "O -2.962 0.926 -1.237", "O -0.770 2.060 -2.634", "O 0.472 -3.245 -0.278", "O -1.429 1.403 0.964", "O 0.176 -0.506 -3.194", "O 1.995 -1.386 -1.497", "O -2.229 -1.537 -2.265", "H -1.497 -0.801 0.384", "H 1.585 1.733 -0.542", "H -1.154 0.395 4.202", "H -0.596 2.715 3.813", "H 1.005 1.251 4.880", "H 2.363 -1.295 2.897", "H 4.012 -1.246 1.141", "H 3.491 0.786 2.332", "H -2.497 1.128 -0.384", "H -1.654 1.766 -2.331", "H -0.067 0.444 -3.081", "H -0.253 2.091 -1.797", "H 0.079 -2.419 0.097", "H 0.910 -3.682 0.468", "H -3.889 1.176 -1.107", "H -1.424 2.365 1.065", "H -0.648 -0.974 -2.918", "H 1.336 -0.994 -2.158", "H 1.569 -2.235 -1.205", "H 1.929 -0.735 -0.437", "H -2.858 -1.774 -2.962", "H -2.571 -0.690 -1.889"], "intermediate 2": ["O 0.251 2.117 -0.265", "Si -0.240 0.876 0.739", "O -0.923 -0.517 0.119", "O 0.353 0.857 2.286", "Si -0.221 1.023 3.821", "O 1.457 -0.005 0.312", "Si 2.622 -0.444 1.441", "O -3.629 1.489 -0.951", "O -1.431 2.142 -2.537", "O -0.065 -3.088 0.537", "O -1.773 1.586 1.073", "O -0.470 -0.234 -3.457", "O 1.762 -0.811 -2.029", "O 1.788 -3.458 -1.429", "H 1.165 2.066 -0.580", "H -1.891 -0.508 0.095", "H 0.910 0.756 4.738", "H -1.311 0.051 4.079", "H -0.727 2.399 4.047", "H 3.672 -1.123 0.645", "H 3.194 0.750 2.095", "H 2.077 -1.391 2.436", "H -4.303 2.173 -0.825", "H -2.289 1.952 -2.092", "H -0.845 0.641 -3.169", "H -0.810 2.260 -1.787", "H 0.299 -3.135 1.433", "H -0.354 -2.150 0.424", "H -3.042 1.550 -0.157", "H -1.749 2.518 1.334", "H -0.306 -0.140 -4.408", "H 0.953 -0.600 -2.567", "H 1.775 -1.799 -1.929", "H 1.578 -0.336 -0.689", "H 1.115 -3.397 -0.703", "H 1.408 -4.068 -2.079"], "saddle 3": ["O 0.148 2.172 -0.288", "Si -0.437 0.979 0.698", "O -0.931 -0.459 0.041", "O 0.180 0.929 2.214", "Si -0.314 0.929 3.787", "O 1.536 0.078 0.265", "Si 2.634 -0.345 1.443", "O -3.660 1.481 -1.264", "O -1.361 2.119 -2.711", "O 0.003 -2.990 0.627", "O -1.983 1.615 0.949", "O -0.376 -0.277 -3.587", "O 1.862 -0.840 -2.106", "O 1.802 -3.484 -1.375", "H 1.085 2.087 -0.521", "H -1.891 -0.537 -0.073", "H 0.892 0.755 4.625", "H -1.260 -0.188 4.025", "H -0.975 2.214 4.118", "H 3.770 -1.007 0.754", "H 3.121 0.861 2.146", "H 2.044 -1.294 2.415", "H -4.350 2.159 -1.208", "H -2.243 1.936 -2.312", "H -0.766 0.583 -3.281", "H -0.787 2.268 -1.931", "H 0.379 -2.972 1.520", "H -0.299 -2.068 0.457", "H -3.161 1.551 -0.417", "H -2.028 2.531 1.262", "H -1.062 -0.938 -3.411", "H 1.048 -0.655 -2.640", "H 1.862 -1.815 -1.942", "H 1.665 -0.279 -0.688", "H 2.655 -3.740 -0.992", "H 1.197 -3.359 -0.600"], "the products' complex": ["O 0.402 1.500 -0.217", "Si -0.563 0.969 0.989", "O -1.143 -0.535 0.784", "O 0.276 0.971 2.376", "Si 0.560 0.303 3.856", "O 2.653 0.104 -0.355", "Si 3.566 -0.136 1.007", "O -3.300 1.642 -1.418", "O -0.785 1.670 -2.741", "O 0.443 -2.800 0.822", "O -1.859 1.983 1.027", "O -0.521 -1.013 -3.059", "O 1.602 -1.964 -1.550", "O -2.656 -1.070 -1.286", "H 1.284 1.046 -0.312", "H -1.737 -0.753 -0.003", "H 1.915 0.711 4.288", "H 0.478 -1.174 3.769", "H -0.448 0.802 4.822", "H 4.891 -0.709 0.663", "H 3.738 1.190 1.640", "H 2.879 -1.058 1.948", "H -4.140 2.111 -1.534", "H -1.721 1.742 -2.457", "H -0.576 -0.019 -3.060", "H -0.293 1.702 -1.891", "H 1.123 -2.698 1.506", "H -0.121 -1.997 0.910", "H -2.973 1.884 -0.526", "H -1.701 2.933 1.141", "H -0.581 -1.286 -3.987", "H 0.858 -1.638 -2.111", "H 1.174 -2.366 -0.756", "H 2.293 -0.702 -0.854", "H -3.041 -0.178 -1.438", "H -1.976 -1.168 -1.992"], "saddle 4": ["O -0.577 -0.313 0.632", "Si 0.194 1.153 0.714", "O 0.670 2.021 -0.649", "O 0.756 1.696 2.186", "Si 0.130 2.392 3.536", "O 1.888 0.236 0.582", "Si 3.018 0.155 1.795", "O -3.271 0.994 -0.852", "O -1.861 -3.268 -1.491", "O 0.433 -2.878 -0.133", "O -1.348 1.949 0.772", "O 0.374 0.249 -2.897", "O 2.006 -1.172 -1.377", "O -2.168 -0.766 -2.573", "H -0.047 -1.125 0.543", "H 1.620 1.965 -0.828", "H -0.374 3.758 3.252", "H 1.224 2.477 4.532", "H -0.976 1.575 4.095", "H 2.469 -0.442 3.035", "H 4.088 -0.741 1.283", "H 3.619 1.475 2.091", "H -2.568 1.337 -0.234", "H -2.008 -2.384 -1.912", "H 0.353 0.998 -2.266", "H -1.803 -3.893 -2.229", "H 0.748 -3.687 0.296", "H -0.396 -3.120 -0.628", "H -3.929 0.576 -0.276", "H -1.304 2.908 0.655", "H -0.534 -0.137 -2.840", "H 1.409 -0.706 -2.045", "H 1.472 -1.946 -1.033", "H 2.010 -0.459 -0.422", "H -2.603 -0.132 -1.938", "H -2.714 -0.746 -3.374"]}, "run_times": ["search by a learned potential (OrbMol-v2) plus a model of solvation (36 atoms): 1,092 s on 32 vCPUs (Intel Xeon).", "convergence of saddles, with the descents to their ends, by B3LYP-D4 in C-PCM water, in PySCF, 7 runs (36 atoms): 731 to 1,322 s each on 16 vCPUs (AMD EPYC, Intel Xeon).", "relaxation of the lowest candidates by B3LYP-D4 in C-PCM water, in PySCF, 4 runs (36 atoms): 540 to 707 s each on 16 vCPUs (AMD EPYC, Intel Xeon).", "vibrations by B3LYP-D4 in C-PCM water, in PySCF, 8 runs (36 atoms): 1,119 to 2,077 s each on 32 vCPUs (AMD EPYC, Intel Xeon).", "def2-TZVPD single points in PySCF, in four functionals in SMD water, and in ωB97M-V also in C-PCM and a vacuum, 9 runs (36 atoms): 1,052 to 2,861 s each on 8 vCPUs (AMD EPYC, Intel Xeon).", "search by a learned potential (OrbMol-v2) plus a model of solvation, 3 runs (12 to 21 atoms): 74 to 900 s each on 16 vCPUs (AMD EPYC).", "relaxation of the lowest candidates by B3LYP-D4 in C-PCM water, in PySCF, 5 runs (3 to 21 atoms): 17 to 315 s each on 4 vCPUs (AMD EPYC, Intel Xeon).", "vibrations by B3LYP-D4 in C-PCM water, in PySCF, 2 runs (15 to 21 atoms): 145 to 243 s each on 16 vCPUs (AMD EPYC).", "search by a learned potential (OrbMol-v2) plus a model of solvation, 2 runs (3 to 6 atoms): 10 to 18 s each on 4 vCPUs (AMD EPYC).", "vibrations by B3LYP-D4 in C-PCM water, in PySCF, 3 runs (3 to 12 atoms): 7 to 177 s each on 4 vCPUs (AMD EPYC).", "def2-TZVPD single points in PySCF, in four functionals in SMD water, and in ωB97M-V also in C-PCM and a vacuum, 5 runs (3 to 21 atoms): 18 to 253 s each on 4 vCPUs (AMD EPYC)."]}